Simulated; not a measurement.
{"formula": "NiAs2O6", "space_group": "P-31m", "property": "magnetic ground state among collinear orders", "method": {"name": "r²SCAN+U (U = 2.4 eV on Ni)", "program": "dft", "known_error": "On oxides and halides with a U in our tests, it told rightly whether a magnet has a net moment or is an antiferromagnet in 158 of 184, missed measured ordered moments by 0.3 μB on average, and gave an order to 10 of 11 that really have none."}, "notes": ["The moments are spins alone, and a site's is that within a sphere whose radius is about 0.4 of its atom's shortest bond.", "In our tests on oxides of divalent Mn or Ni, the gap in r²SCAN with a U was mostly too narrow, by up to 1.8 eV."], "caution": "Some of these results are doubtful; see the notes after them.", "structure": {"cell": {"a": 4.774, "c": 4.449}, "sites": [["Ni", "1a", 0, 0, 0], ["As", "2d", "1/3", "2/3", 0.5], ["O", "6k", 0.3621, 0, 0.2737]], "relaxed_in": "r²SCAN+U (U = 2.4 eV on Ni)", "starting_structure": "a calculated one from the Materials Project"}, "values": {"magnetic_order": "antiferromagnetic", "kind_of_order_is_decided_in_this_method": true, "net_moment_μB_per_formula_unit": 0.0, "site_moments_μB": {"Ni": [1.75, -1.75]}, "list_of_orders": [{"order": "the ground state's order (spins opposed in all of the Ni–Ni pairs at 4.45 Å and none at 4.77 Å)", "energy_meV_per_magnetic_atom": -6.5}, {"order": "spins opposed in half of the Ni–Ni pairs at 4.45 Å and 2/3 at 4.77 Å", "energy_meV_per_magnetic_atom": -5.4}, {"order": "spins opposed in none of the Ni–Ni pairs at 4.45 Å and 2/3 at 4.77 Å", "energy_meV_per_magnetic_atom": -4.4}, {"order": "spins opposed in all of the Ni–Ni pairs at 4.45 Å and 2/3 at 4.77 Å", "energy_meV_per_magnetic_atom": -2.1}, {"order": "parallel spins", "energy_meV_per_magnetic_atom": 0}]}, "measured": ["The measured magnetic order is antiferromagnetic, with k = (0, 0, 1/2), by neutron diffraction, on a powder, at low temperature (Nakua and Greedan, Journal of Solid State Chemistry, 1995).", "The measured ordered moment of its Ni atoms is 2.11 μB (quoted by Reehuis et al., arXiv:1204.0102, 2012).", "A real order can be non-collinear, or repeat over a longer distance than any of the few arrangements that are calculated.", "An ordered moment that is measured by neutrons includes the orbital part, and in an antiferromagnet is lowered by zero-point fluctuations of the spins, while a calculated one is the spin within a sphere."], "ground_state": {"method": "r²SCAN+U", "program": "dft", "energy_above_hull_meV_per_atom": 0}, "notes_on_the_results": {"notes": ["By their coarse meshes of k-points, the list's energies can be several meV off.", "Spins are opposed in all of the Ni–Ni pairs at 4.45 Å and in none at 4.77 Å. The spins form alternating (001) layers, 4.4 Å apart.", "This is the lowest state found from seven collinear starts. The list's distances and energies, per Ni, are from rougher runs with fewer k-points, on the structure relaxed from parallel spins. With the full k-points, and relaxed only where that promised a gain, this state lies 6.5 meV per Ni below parallel spins. The list leaves out the state without moments, which lies at +2678."]}}